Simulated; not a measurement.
{"formula": "ScPd2", "space_group": "Pnma", "property": "relaxed structure and formation energy", "method": {"name": "r²SCAN", "program": "dft", "known_error": "On alloys and other crystals with few anions or none in our tests, it missed measured formation enthalpies by 0.05 eV per atom and volumes by 1.5% on average. Its competing phases and elements may have used any of our builds. Put on one zero, their energies agreed within 0.13 meV per atom in nine of ten, but about one magnetic run in fifty ended in another state."}, "notes": ["A learned potential took the relaxation's first steps, and DFT finished it. No distortion of lower symmetry was looked for, except any that an order of spins or orbitals brings, so the crystal may be unstable against one.", "The hull is built from a list of measured and predicted phases of these elements, in the same method. Most of those were relaxed by a learned potential and then loosely by DFT, which in a few left the potential's cell as it was.", "In our tests the cohesive energies of 22 transition metals missed by 0.4 eV per atom on average, and a compound carries its elements' errors in proportion.", "The states at the Fermi level are averaged over about 0.1 eV.", "A label such as Pd1 counts that element's sites, in the structure's order.", "The formation energy is relative to hcp Sc (ferromagnetic in r²SCAN, unlike the real metal; the moments lower that metal by about 40 meV per Sc atom) and fcc Pd (ferromagnetic in r²SCAN, unlike the real metal; the moments lower that metal by about 10 meV per Pd atom).", "Our list of phases has no other structure of this formula, so none was compared."], "structure": {"cell": {"a": 5.571, "b": 4.131, "c": 8.535}, "sites": [["Sc", "4c", 0.1642, 0.25, 0.109], ["Pd", "4c", 0.0912, 0.25, 0.766], ["Pd", "4c", 0.1511, 0.25, 0.4298]], "relaxed_in": "r²SCAN", "before_relaxation": {"source": "a calculated one from the Alexandria database", "space_group": "Pnma", "cell": {"a": 5.621, "b": 4.157, "c": 8.606}, "sites": [["Sc", "4c", 0.1631, 0.25, 0.1089], ["Pd", "4c", 0.0917, 0.25, 0.7657], ["Pd", "4c", 0.151, 0.25, 0.4296]]}}, "values": {"formation_energy_eV_per_atom": -0.908, "energy_above_hull_meV_per_atom": 1, "cohesive_energy_eV_per_atom": 4.98, "band_gap_eV": 0.0, "states_at_fermi_level_per_eV_per_atom": 0.41, "unenhanced_sommerfeld_coefficient_mJ_per_K2_per_mol_of_atoms": 0.97, "density_g_per_cm3": 8.72, "volume_Å3_per_atom": 16.37, "magnetic_order": "none", "dimensions_of_bonding": 3, "is_polar": false, "nearest_neighbours_Å": {"Sc–Pd": 2.73}, "neighbours": {"Sc": "10 Pd at 2.73 to 2.96 Å and 2 Sc at 3.33 Å", "Pd1": "5 Sc (2 at 2.73, 2 at 2.81 and 1 at 2.96 Å) and 7 Pd at 2.80 to 2.98 Å [cuboctahedron]", "Pd2": "5 Sc at 2.73 to 2.88 Å and 7 Pd at 2.88 to 2.98 Å [cuboctahedron]"}, "lowest_mixture_of_other_formulas": [{"formula": "Sc3Pd5", "space_group": "Cmcm", "share_of_atoms": 0.533, "formation_energy_eV_per_atom": -0.917, "structure_is_from": "OQMD"}, {"formula": "Sc2Pd5", "space_group": "Pnma", "share_of_atoms": 0.467, "formation_energy_eV_per_atom": -0.899, "structure_is_by_analogy": true}], "energy_above_that_mixture_meV_per_atom": 1}, "notes_on_the_results": {"notes": ["The relaxed crystal is itself among the listed phases, one from Alexandria.", "No lower state came from starting with parallel or opposed spins."]}, "run_times": {"relaxation_and_ground_state": ["The learned potential PET-MAD, first guess at the structure, which DFT may not use (12 atoms): 15 s on 4 vCPUs (AMD EPYC).", "r²SCAN single point, 8 runs (12 atoms): from 8 s (180 k-points, light settings) to 21 s (180 k-points, spin-polarised, light settings) on 4 vCPUs (AMD EPYC), summing to 1.8 min.", "r²SCAN single point, 4 runs: from 10 s (12 atoms, 180 k-points, spin-polarised, light settings) to 23 s (24 atoms, 90 k-points, spin-polarised, light settings) on 16 vCPUs (AMD EPYC), summing to 64 s.", "r²SCAN relaxation, 2 runs (12 atoms): 14 s (210 k-points, 6 steps) and 19 s (480 k-points, 4 steps) on 16 vCPUs (AMD EPYC).", "r²SCAN single point with band energies (12 atoms, 240 k-points, bands at 225 k-points): 15 s on 16 vCPUs (AMD EPYC).", "Together these used 38 vCPU-minutes."]}}